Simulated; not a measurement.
{"formula": "Ca3LaCo8P8", "space_group": "P4/mmm", "property": "relaxed structure and formation energy", "method": {"name": "r²SCAN", "program": "dft", "known_error": "On magnetic metals in our tests, it missed measured formation enthalpies by 0.08 eV per atom and volumes by 2% on average. Its competing phases and elements may have used any of our builds. Put on one zero, their energies agreed within 0.13 meV per atom in nine of ten, but about one magnetic run in fifty ended in another state."}, "notes": ["A learned potential took the relaxation's first steps, and DFT finished it. No distortion of lower symmetry was looked for, except any that an order of spins or orbitals brings, so the crystal may be unstable against one.", "The hull is built from a list of measured and predicted phases of these elements, in the same method. Most of those were relaxed by a learned potential and then loosely by DFT, which in a few left the potential's cell as it was.", "In our tests the cohesive energies of 22 transition metals missed by 0.4 eV per atom on average, and a compound carries its elements' errors in proportion.", "The states at the Fermi level are averaged over about 0.1 eV.", "A label such as Ca1 counts that element's sites, in the structure's order.", "Our list of phases has no other structure of this formula, so none was compared.", "r²SCAN puts the magnetic metals Cr, Fe and Co too low in energy beside many of their compounds, so one that has been made can seem unstable, most of all where that element is among its competing phases. In our tests, the formation energies of CoSb, Co₂P, Zr₂Co, HfCo₂, FeGe, FeSi and Cr₃Si lay about 0.1 to 0.2 eV per atom above measured ones, but those of Pt's alloys with Cr or Fe (CrPt₃, FePt, FePt₃ and Fe₃Pt) lay about as far below.", "r²SCAN can give a metal moments that are too large, or that the real one lacks, and can choose the wrong order."], "caution": "Some of these results are doubtful; see the notes after them.", "values": {"formation_energy_eV_per_atom": -0.895, "energy_above_hull_meV_per_atom": 1, "cohesive_energy_eV_per_atom": 4.65, "band_gap_eV": 0.0, "states_at_fermi_level_per_eV_per_atom": 0.5, "unenhanced_sommerfeld_coefficient_mJ_per_K2_per_mol_of_atoms": 1.19, "density_g_per_cm3": 5.6, "volume_Å3_per_atom": 14.51, "magnetic_order": "ferromagnetic", "kind_of_order_is_decided_in_this_method": false, "net_moment_μB_per_formula_unit": 5.84, "dimensions_of_bonding": 3, "is_polar": false, "nearest_neighbours_Å": {"Co–P": 2.21, "Ca–P": 3.0, "La–P": 3.16}, "neighbours": {"Ca1 and Ca2": "8 P at 3.00 Å [2 more P at 3.47 to 3.49 Å]", "La": "8 P at 3.16 Å, 8 Co at 3.33 Å and 4 La at 3.84 Å [LaP₈ cube; 2 more P at 3.82 Å]", "Co1": "4 P at 2.21 Å and 4 Co at 2.71 Å [CoP₄ tetrahedron, angles 104 to 120°]", "Co2": "4 P at 2.21 Å, 4 Co at 2.71 Å, 2 Ca at 3.05 Å and 2 La at 3.33 Å [CoP₄ tetrahedron, angles 104 to 120°]", "P1, P2 and P3": "4 Co at 2.21 Å, 1 P at 2.55 Å and 4 Ca at 3.00 Å", "P4": "4 Co at 2.21 Å and 4 La at 3.16 Å"}, "shortest_distances_of_other_pairs_Å": {"Ca–Ca": 3.84}, "lowest_mixture_of_other_formulas": [{"formula": "CaCo2P2", "space_group": "I4/mmm", "share_of_atoms": 0.667, "formation_energy_eV_per_atom": -0.858, "structure_is_from": "the Materials Project"}, {"formula": "CaLa3Co8P8", "space_group": "P4/mmm", "share_of_atoms": 0.333, "formation_energy_eV_per_atom": -0.971, "structure_is_by_analogy": true}], "energy_above_that_mixture_meV_per_atom": 1}, "structure": {"cell": {"a": 3.836, "c": 19.719}, "sites": [["Ca", "1a", 0, 0, 0], ["Ca", "2h", 0.5, 0.5, 0.2417], ["La", "1b", 0, 0, 0.5], ["Co", "4i", 0, 0.5, 0.1208], ["Co", "4i", 0, 0.5, 0.362], ["P", "2g", 0, 0, 0.1769], ["P", "2g", 0, 0, 0.3062], ["P", "2h", 0.5, 0.5, 0.0647], ["P", "2h", 0.5, 0.5, 0.4176]], "relaxed_in": "r²SCAN", "before_relaxation": {"source": "a guess, made by putting other elements into another crystal's structure, and relaxing or resizing it with learned potentials", "space_group": "P4/mmm", "cell": {"a": 3.834, "c": 19.88}, "sites": [["Ca", "1a", 0, 0, 0], ["Ca", "2h", 0.5, 0.5, 0.2421], ["La", "1b", 0, 0, 0.5], ["Co", "4i", 0, 0.5, 0.121], ["Co", "4i", 0, 0.5, 0.3625], ["P", "2g", 0, 0, 0.1766], ["P", "2g", 0, 0, 0.3073], ["P", "2h", 0.5, 0.5, 0.0654], ["P", "2h", 0.5, 0.5, 0.4181]]}}, "notes_on_the_results": {"notes": ["Through its 8 P, each Ca shares faces with 4 Ca, edges with 4 Ca and 8 Co, and corners with 16 Co. Through its 8 P, La shares faces with 4 La, edges with 4 La and 8 Co, and corners with 16 Co. Through its 4 P, Co1 shares edges with 4 Ca and 4 Co, and corners with 8 Ca and 4 Co (Co–P–Co 120°). Through its 4 P, Co2 shares edges with 2 Ca, 2 La and 4 Co, and corners with 4 Ca, 4 La and 4 Co (Co–P–Co 120°).", "The formation energy is relative to fcc Ca, double hcp La, ferromagnetic fcc Co (lower in r²SCAN than its usual form) and black P (measured enthalpies usually start from red P or else from white P, which lies higher).", "The relaxed crystal is itself among the listed phases, one built by analogy with a form of LaPr₃Co₈P₈.", "The magnetic order is undecided, since the lowest states are too close to rank with confidence."]}, "run_times": {"relaxation_and_ground_state": ["The learned potential PET-OMat, first guess at the structure, which DFT may not use (20 atoms): 7 s on 4 vCPUs (AMD EPYC).", "r²SCAN single point, 2 runs (20 atoms): 14 s (144 k-points, light settings) and 22 s (36 k-points, spin-polarised) on 4 vCPUs (AMD EPYC).", "r²SCAN single point, 59 runs (spin-polarised): from 12 s (20 atoms, 144 k-points, light settings) to 45 s (40 atoms, 160 k-points) on 16 vCPUs (AMD EPYC), summing to 29 min.", "r²SCAN relaxation, 3 runs (spin-polarised): from 25 s (20 atoms, 128 k-points, 6 steps) to 51 s (40 atoms, 81 k-points, 6 steps) on 16 vCPUs (AMD EPYC), summing to 1.9 min.", "r²SCAN single point, 7 runs (20 atoms, 144 k-points, spin-polarised, light settings): 51 s to 7.1 min each on 16 vCPUs (AMD EPYC), summing to 19 min.", "r²SCAN single point with band energies (20 atoms, 324 k-points, bands at 111 k-points, spin-polarised): 47 s on 16 vCPUs (AMD EPYC).", "Together these used 13 vCPU-hours."]}}